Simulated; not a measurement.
{"formula": "Cu2Al2Te3Se", "space_group": "C2", "property": "point defect", "of": {"defect": "Te vacancy", "site": ["Te", "2a", 0, 0.7421, 0]}, "method": {"name": "DD-RSH-CAM supercell at one k-point, with the atoms held where r²SCAN+rVV10 left them after a search in PBEsol, and corrected for its size", "program": "VASP 6.6.1, with our DFT code for the band gap and the permittivities, and pydefect 0.10.1 for the correction", "known_error": "Seven anion vacancies' levels were 0.2 eV from measured ones on average."}, "notes": ["Charges from +2 to −2 were calculated, in a supercell of 48 atoms whose images lie 11.0 Å apart. There, at one mean-value k-point, away from Γ, VASP relaxed 15 defect structures with PBEsol, and then, with r²SCAN+rVV10, the best at each charge that the defect held. A relaxation stops, often at its first step in the second functional, once it is predicted to gain under 4 meV more in the first or 8 meV in the second, and that gain is counted. One that runs out of steps may have up to 50 meV left. The size correction (after Kumagai and Oba) uses a static permittivity of 9.7 to 10.1 by axis. Of two sites it is on the one that is lowest at a charge of +2, by 0.40 eV in PBEsol. Its other charges were started only there, and on another site its levels may differ.", "The remaining notes are on the crystal's structure and ground state.", "r²SCAN+rVV10 puts Cu's and Ag's filled d levels too high, so such a compound's gap is typically 0.6 to 1.1 eV too narrow, and can close."], "caution": "Some of these results are doubtful; see the notes after them.", "values": {"host_band_gap_eV": 2.48, "stable_charges": [2, 0, -2], "further_charges_may_be_stable": true, "transition_levels": [{"charges": "+2/0", "above_valence_band_eV": 0.35, "below_conduction_band_eV": 2.13}, {"charges": "0/-2", "above_valence_band_eV": 1.66, "below_conduction_band_eV": 0.82}]}, "structure": {"cell": {"a": 13.076, "b": 5.901, "c": 5.909, "beta": 116.39}, "sites": [["Cu", "4c", 0.1195, 0, 0.8569], ["Al", "4c", 0.1204, 0.474, 0.3827], ["Te", "2a", 0, 0.7421, 0], ["Te", "4c", 0.2498, 0.7359, 0.7594], ["Se", "2b", 0, 0.236, 0.5]], "relaxed_in": "r²SCAN+rVV10", "starting_structure": "a calculated one from the Open Quantum Materials Database"}, "ground_state": {"method": "r²SCAN+rVV10", "program": "our DFT code", "energy_above_hull_meV_per_atom": 13, "magnetic_order": "none"}, "notes_on_the_results": {"notes": ["VASP then ran DD-RSH-CAM on five of the defect's structures and on the perfect cell, with the atoms held. Those are the states that were stable in r²SCAN or might become so, and the hybrid hasn't tested any other charge. The valence-band top is the perfect cell's highest level, moved by r²SCAN's step from its k-point to the true top, and the gap of 2.5 eV is DD-RSH-CAM's by our DFT code. These values leave out spin–orbit coupling, which narrows the ground state's gap by 0.10 eV. DD-RSH-CAM's share of exact exchange falls from 100% at short range to 12% at long range, which is the inverse of the crystal's electronic permittivity, and is half way between at 0.4 Å. In our tests DD-RSH-CAM gives Cu₂O its measured gap, but makes those of CuCl, CuBr and CuI 0.5 to 0.8 eV too wide.", "As the Fermi level rises through the gap, the defect's charge seems to go from +2 to 0, then −2. (+2/0) lies 0.35 eV above the valence-band top and 2.13 eV below the conduction-band bottom. It takes more than one electron at once (negative U), and there the charge +1 lies 0.79 eV higher. (0/−2) lies 1.66 eV above the valence-band top and 0.82 eV below the conduction-band bottom. It takes more than one electron at once (negative U), and there the charge −1 lies 0.39 eV higher.", "Counting from the valence-band top, the study from r²SCAN+rVV10's energies, in HSE06's gap of 2.0 eV, has (+2/0) at 0.35 eV; (0/−2) at 1.16 eV. That puts (+2/0) 1.70 eV and (0/−2) 0.88 eV below HSE06's conduction-band bottom.", "At a charge of +2, one Al atom nearby moves 1.3 Å away from the site, and then has 1 Se at 2.37 Å, 2 Te at 2.57 to 2.61 Å and 1 Cu at 2.68 Å, while one other Al atom moves 1.3 Å away from the site. At a charge of 0, its 2 nearest Cu (at first 2.58 Å away) move about 0.55 Å outwards, and its 2 nearest Al (at first 2.63 Å away) move about 0.5 Å inwards. At a charge of −2, one Cu atom nearby moves 2.8 Å, into the empty site, and then has 2 Al at 2.32 to 2.38 Å and 1 Cu at 2.38 Å, while one other Cu atom moves 1.6 Å.", "At a charge of −2 it has in effect become Cu on Te's site beside a vacancy of Cu. No barrier to that change was calculated, so a plain vacancy may persist, with other levels. Only the nearest neighbours are listed, so longer bonds may be left out.", "The study in r²SCAN has these doubts, which the hybrid hasn't tested. A separate search, for the crystal's doping limits, found this defect lower, with a formation energy at the valence-band top of 3.73 eV at a charge of −1, though perhaps on another site. So a stable charge or a level may be missing or wrong here."]}, "run_times": {"this_property": ["Our DFT code, r²SCAN DFPT permittivity and Born charges with their ground state (8 atoms, 128 k-points, further k-points of its own for the field's response): 50 s on 16 vCPUs (AMD EPYC).", "Our DFT code, RPA@r²SCAN dielectric matrix at one q-point with its ground state (8 atoms, 4 k-points, 852 empty bands, 150 eV screening cutoff): 18 s on 16 vCPUs (AMD EPYC).", "Our DFT code, DD-RSH-CAM single point (8 atoms, 75 k-points): 95 s on 16 vCPUs (AMD EPYC).", "Our DFT code, DD-RSH-CAM's screened stand-in single point with band energies (8 atoms, 75 k-points, bands at 3 k-points): 2.3 min on 16 vCPUs (AMD EPYC).", "Our DFT code, r²SCAN single point, 2 runs (8 atoms): 12 s (48 k-points) and 21 s (200 k-points) on 4 vCPUs (AMD EPYC).", "Our DFT code, r²SCAN single point with band energies, 3 runs (8 atoms): from 11 s (48 k-points, bands at 20 k-points) to 24 s (48 k-points, bands at 106 k-points) on 4 vCPUs (AMD EPYC), summing to 57 s.", "Our DFT code, HSE06 single point with band energies (8 atoms, 75 k-points, bands at 3 k-points): 2.0 min on 16 vCPUs (AMD EPYC).", "Our DFT code, r²SCAN DFPT Γ-point phonons, permittivity and Born charges with their ground state (8 atoms, 128 k-points, further k-points of its own for the field's response): 1.7 min on 16 vCPUs (AMD EPYC).", "pydefect, finite-size charge corrections, 19 runs: 2 to 3 s each on 4 vCPUs, summing to 47 s.", "Its runs, timed or not, include those on the perfect crystal, and the semilocal search for the defect's structures."]}}